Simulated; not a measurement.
{"formula": "Na4Sc3CrO8", "space_group": "R-3m", "property": "magnetic ordering temperature, exchange couplings and magnons", "method": {"name": "r²SCAN+U (U = 1 eV on Cr) fit to collinear orders' energies, with a classical Monte Carlo", "program": "The DFT code and UppASD 6.0.2", "known_error": "On oxides and fluorides with a U it was mostly too low, and came within a quarter of the measured ordering temperature for 7 of 9 in our first test but only 1 of 11 in a second, where it gave 0.1 to 2 times the measured one, and it was far too high for a ferromagnetic iodide."}, "notes": ["These values belong to the calculated collinear order, which may well not be the real one, and another order would have others.", "The couplings are from the energies of collinear orders, with the relaxed crystal held. 6 runs were made, in cells of up to 32 atoms. The k-meshes have 24 to 32 points.", "They are fitted to E = −Σ J e·e over pairs of unit vectors, so a positive J favours parallel spins. There are 3 couplings, out to 9.0 Å, which take in those of longer bonds. They have as many terms as there are energies, so nothing tests the fit.", "The model leaves out anisotropy, which can hold a collinear order against a small gain.", "The Curie–Weiss temperature is much rougher than an ordering temperature, and can have the wrong sign where couplings compete.", "A coupling's neighbours are the number of such pairs that an atom of its first site has, on average.", "With the same couplings, quantum spins S would have mean-field and Curie–Weiss temperatures (S + 1)/S times as large as these classical ones.", "With a U the couplings and magnons may still be too strong. Classical spins order too low, which can hide that in the temperature.", "The remaining notes are on the crystal's structure and ground state.", "In our tests on oxides, the gap in r²SCAN with a U missed measured ones by 0.5 eV on average, and was about as often too wide as too narrow.", "r²SCAN+U can choose the wrong magnetic order, or give one to a crystal that really has none."], "caution": "Some of these results are doubtful; see the notes after them.", "structure": {"cell": {"a": 6.221, "c": 16.14}, "sites": [["Na", "3a", 0, 0, 0], ["Na", "9e", 0.5, 0, 0], ["Sc", "9d", 0.5, 0, 0.5], ["Cr", "3b", 0, 0, 0.5], ["O", "6c", 0, 0, 0.235], ["O", "18h", 0.1623, 0.8377, 0.5677]], "relaxed_in": "r²SCAN+U (U = 1 eV on Cr)", "starting_structure": "a calculated one from the Alexandria database"}, "values": {"neel_temperature_K": null, "mean_field_temperature_K": null, "curie_weiss_temperature_K": -7.5, "model_keeps_the_order": false, "magnon_bandwidth_meV": null, "mean_spins_with_what_they_induce_μB": {"Cr": 3.0}, "chief_couplings": [{"pair": "Cr–Cr", "distance_Å": 6.22, "neighbours": 6, "spins": "67% opposed", "J_meV": -0.27}, {"pair": "Cr–Cr", "distance_Å": 6.47, "neighbours": 6, "spins": "67% opposed", "J_meV": -0.06}, {"pair": "Cr–Cr", "distance_Å": 8.97, "neighbours": 6, "spins": "parallel", "J_meV": 0.0}]}, "ground_state": {"method": "r²SCAN+U", "program": "dft", "energy_above_hull_meV_per_atom": 18, "magnetic_order": "antiferromagnetic"}, "notes_on_the_results": {"notes": ["All of one atom's couplings add up to: Cr +0.65 meV. In such a sum each counts as positive where it favours this order. In the model, parallel spins lie 1.3 meV per spin above this order, with the structure held.", "Cooled in UppASD, the model ends in a spiral or canted state, 0.08 meV per spin below this order. That gain is 19.7% of the cooled state's energy. In that state the Cr–Cr pairs at 6.22 Å that are parallel in this order have a mean cosine of −0.31, and the Cr–Cr pairs at 6.22 Å that are opposed in this order have a mean cosine of −0.58.", "In a classical Monte Carlo (UppASD) the cooled state orders at 1.0 K, against 3.1 K in mean field. Since that state isn't the collinear order that was calculated, neither of its temperatures is given as a value. In one direction the order has next to no stiffness, so the Monte Carlo's figure depends much on the shape of the sample that was simulated, and isn't given as a value."]}, "run_times": {"this_property": ["r²SCAN+U single point, 4 runs (32 atoms, spin-polarised): from 16 s (24 k-points) to 24 s (30 k-points) on 16 vCPUs (Intel Xeon), summing to 77 s.", "r²SCAN+U single point, 2 runs (32 atoms, 32 k-points, spin-polarised): 31 to 42 s each on 4 vCPUs (Intel Xeon).", "UppASD, classical Heisenberg Monte Carlo temperature scan with the model's ground state (2 spins and 18 couplings per cell, supercells of some thousands of spins): 16 s on 16 vCPUs (AMD EPYC).", "Together these used 30 vCPU-minutes."]}}